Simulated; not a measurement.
{"formula": "Ag3AsS4", "space_group": "Pmn2_1", "property": "point defect", "of": {"defect": "Cl on S's site", "site": ["S", "4b", 0.2294, 0.6592, 0.5839]}, "method": {"name": "r²SCAN supercell at one k-point, searched from several starting structures in PBEsol, corrected for its size, and set against HSE06's band edges", "program": "VASP 6.6.1, with our DFT code for the band edges and the permittivity, and pydefect 0.10.1 for the correction", "known_error": "Twenty donors' levels were 0.15 eV from measured ones on average, but the seven deeper than 0.1 eV were 0.4 off and the worst 1.4; formation energies were 0.5 eV off for Schottky and Frenkel pairs, nearly all in halides, and a like calculation of neutral oxygen vacancies was 0.8 eV off."}, "notes": ["Cl₂ is taken as no richer than at 1000 K and 1 bar, and all else is at 0 K.", "The remaining notes are on the crystal's structure and ground state.", "r²SCAN puts Cu's and Ag's filled d levels too high, so such a compound's gap is typically 0.6 to 1.1 eV too narrow, and can close."], "caution": "Some of these results are doubtful; see the notes after them.", "values": {"host_band_gap_eV": 1.56, "stable_charges": [1, 0, -1], "transition_levels": [{"charges": "+1/0", "above_valence_band_eV": 0.81, "below_conduction_band_eV": 0.75}, {"charges": "0/-1", "above_valence_band_eV": 0.87, "below_conduction_band_eV": 0.69}], "formation_energy_with_fermi_level_at_valence_band_top_eV": {"+1": 0.15, "0": 0.96, "-1": 1.83}, "formation_energy_with_fermi_level_in_mid_gap_eV": 0.93, "growth_for_these_energies": {"favours_the_defect": "most", "chemical_potentials_from_elements_at_0_K_eV": {"Cl": -1.2, "S": -0.02}, "in_equilibrium_with": ["Cl₂ gas at 1000 K and 1 bar", "solid Ag₃AsS₃ from the Materials Project"]}, "unpaired_electrons": {"+1": 0, "0": 1, "-1": 0}, "capture_of_a_carrier": {"charge_before": 0, "captures": "hole", "zero_phonon_line_eV": 0.81, "relaxation_energy_eV": 0.42, "mean_phonon_energy_meV": 13, "huang_rhys_factor": 31.7, "classical_barrier_to_nonradiative_capture_eV": 0.09, "emission_peak_if_radiative_eV": 0.4, "emission_width_at_300_K_eV": 0.35}}, "structure": {"cell": {"a": 7.817, "b": 6.987, "c": 6.615}, "sites": [["Ag", "2a", 0, 0.1495, 0], ["Ag", "4b", 0.2327, 0.3096, 0.46], ["As", "2a", 0, 0.8143, 0.4792], ["S", "2a", 0, 0.1029, 0.6101], ["S", "2a", 0, 0.8132, 0.1485], ["S", "4b", 0.2294, 0.6592, 0.5839]], "relaxed_in": "r²SCAN", "starting_structure": "a measured one from the Crystallography Open Database"}, "ground_state": {"method": "r²SCAN", "program": "our DFT code", "energy_above_hull_meV_per_atom": 0, "magnetic_order": "none"}, "notes_on_the_results": {"notes": ["Charges from +1 to −1 were calculated, in a supercell of 48 atoms whose images lie 9.6 Å apart. There, at one mean-value k-point, away from Γ, VASP relaxed eleven defect structures with PBEsol, and then, with r²SCAN, the best at each charge that the defect held. A relaxation stops, often at its first step in the second functional, once it is predicted to gain under 4 meV more in the first or 8 meV in the second, and that gain is counted. One that runs out of steps may have up to 50 meV left. The size correction (after Kumagai and Oba) uses a static permittivity of 9.7 to 10.3 by axis. Of three sites it is on the one that is lowest at a charge of +1, by 0.01 and 0.09 eV in PBEsol. Its other charges were started only there, and on another site its levels may differ.", "Aligned by the mean electrostatic potential, HSE06's valence-band top lies 0.47 eV below r²SCAN's, and its conduction-band bottom 0.25 eV above r²SCAN's, whose gap is 0.84 eV with the supercell's settings. Unless it is said below, a deep level stays put while those edges move, so its depth changes by that edge's shift.", "At a charge of +1, it has 1 As at 2.25 Å, where S had 1 As at 2.21 Å and 3 Ag at 2.51 to 2.58 Å, and 2 Ag atoms have moved 0.7 to 0.8 Å away from the defect's site. At a charge of 0, with one unpaired electron and 67% of the atoms' spin on one As, three S and one Cl, it has 3 Ag at 2.63 to 2.78 Å and 1 As at 2.92 Å, where S had 1 As at 2.21 Å and 3 Ag at 2.51 to 2.58 Å, and lies 0.7 Å off the site. At a charge of −1, it has 3 Ag at 2.58 to 2.79 Å, where S had 1 As at 2.21 Å and 3 Ag at 2.51 to 2.58 Å, and lies 1.1 Å off the site.", "At a charge of 0 the defect can capture a hole from the valence-band top, which frees 0.81 eV. The atoms then move, by 10.4 amu^½ Å in mass-weighted distance, and give 0.42 eV to phonons, so the emission peaks at 0.40 eV. By the forces that set off that motion, the phonons' mean energy is 13 meV, and so the Huang–Rhys factor is 32. That makes the band 0.18 eV wide at half its height in the cold, and 0.35 eV at 300 K. The two states' parabolas cross 0.09 eV up, which is the classical barrier to capture without light. Any error in HSE06's gap passes into these energies. Stiff modes rule the phonons' mean energy, so the Huang–Rhys factor is a lower bound. In our tests in GaN, this method's emission peaks were 0.15 to 0.9 eV too low.", "Not every starting structure settled in the search for a distortion that traps an electron at a charge of +1, so a lower state at a charge of 0 may have been missed.", "These further numbers aren't settled. At a charge of 0 the search for a trapped electron found one that is bound by 0.55 eV, but its level reached the gap's other edge, where this method can't follow it. The distortion that traps the electron costs 0.35 eV, so that its light would peak at 0.66 eV.", "The charge 0 is stable by only 0.03 eV, which is within this method's error, so it may not be stable at all. Only the nearest neighbours are listed, so longer bonds may be left out."]}, "run_times": {"this_property": ["Our DFT code, r²SCAN single point (16 atoms, 36 k-points): 10 s on 4 vCPUs (AMD EPYC).", "Our DFT code, HSE06 single point with band energies (16 atoms, 54 k-points, bands at 2 k-points): 3.8 min on 16 vCPUs (AMD EPYC).", "Our DFT code, r²SCAN single point with band energies (16 atoms, 54 k-points, bands at 4 k-points): 17 s on 4 vCPUs (AMD EPYC).", "Our DFT code, r²SCAN DFPT Γ-point phonons, permittivity and Born charges with their ground state (16 atoms, 72 k-points, 294-point k-mesh for the density and further k-points of its own for the field's response): 5.4 min on 16 vCPUs (AMD EPYC).", "pydefect, finite-size charge corrections, 15 runs: 2 to 3 s each on 4 vCPUs (AMD EPYC), summing to 33 s.", "Its runs, timed or not, include those on the perfect crystal, and any on an element, but not those behind its hull of competing phases."]}}